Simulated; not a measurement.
{"formula": "MnCoAl12", "space_group": "Amm2", "property": "surface energy and work function", "of": {"face": "(1 0 0)", "terminations": ["half a plane of Al, with 2 Al at 0.83 Å beneath it as cut", "half a plane of Al, with CoAl2 at 1.32 Å beneath it as cut"]}, "method": {"name": "r²SCAN on a slab", "program": "dft", "known_error": "In our r²SCAN tests on four faces of Fe and Ni, work functions were 0.25 to 1.0 eV too low, and Fe's mean surface energy matched measurement; other magnets' are untested."}, "notes": ["The slab was started in the crystal's magnetic order, and no other was tried at the face.", "The surface stress is rough: in our test on one face of a metal, it went from 0.8 to 1.9 N/m with the mesh and the thickness.", "The moments are sizes, for each element's outermost atoms, however deep those lie. Each is within a sphere whose radius is about 0.4 of its atom's shortest bond, so a change in that bond at the face changes the value by that alone.", "The cut leaves half of one plane on each side, and a face that ends in a whole plane can have very different values.", "The cut breaks 37.7 Al–Al (2.55 to 2.98 Å) and 10.5 Co–Al (2.42 to 2.54 Å) bonds per nm², for the two new faces together.", "The slab's two sides differ, so its energy and stress are their means, and any pair of numbers is in the order of the terminations.", "The slab is bare and stoichiometric. A learned potential (PET-OMat) chose its cut and starting positions, from which r²SCAN relaxed it, with its middle held. A reconstruction may have been missed, and no other thickness was tried.", "The remaining notes are on the crystal's structure and ground state.", "r²SCAN puts the magnetic metals Cr, Fe and Co too low in energy beside many of their compounds, so one that has been made can seem unstable, most of all where that element is among its competing phases.", "r²SCAN can give a metal moments that are too large, or that the real one lacks, and can choose the wrong order."], "values": {"mean_surface_energy_J_per_m2": 1.32, "work_function_eV": [4.37, 4.4], "mean_tensile_surface_stress_averaged_over_directions_N_per_m": 2.0, "outer_atoms_move_out_from_slab_middle_A": [{"Al": -0.55}, {"Al": -0.09}], "moment_within_spheres_of_topmost_atoms_μB": [{"Mn": {"least": 1.26, "greatest": 1.71}}, {"Mn": 1.03}], "their_moment_within_spheres_in_the_crystal_μB": [{"Mn": 1.22}, {"Mn": 1.22}]}, "structure": {"cell": {"a": 8.694, "b": 7.412, "c": 6.443}, "sites": [["Mn", "2a", 0, 0, 0], ["Co", "2b", 0.5, 0, 0.0728], ["Al", "4c", 0.1512, 0, 0.6813], ["Al", "4c", 0.3476, 0, 0.3867], ["Al", "4d", 0, 0.1811, 0.3291], ["Al", "4e", 0.5, 0.1824, 0.7432], ["Al", "8f", 0.252, 0.1772, 0.0322]], "relaxed_in": "r²SCAN", "starting_structure": "a guess, made by putting other elements into another crystal's structure, and relaxing or resizing it with learned potentials", "slab": {"atoms": 56, "thickness_A": 17.4, "surface_cell": {"a": 6.44, "b": 7.41, "gamma": 90.0}}}, "ground_state": {"method": "r²SCAN", "program": "dft", "energy_above_hull_meV_per_atom": 27, "magnetic_order": "antiferromagnetic"}, "notes_on_the_results": {"notes": ["Another cut of this face gives 1.39 J/m², as the mean of its two sides."]}, "run_times": {"this_property": ["The learned potential PET-OMat, first guess at the structure, which DFT may not use (28 atoms): 9 s on 4 vCPUs (AMD EPYC).", "The learned potential PET-OMat, screening and relaxations of candidate slabs, 5 runs: from 41 s (at most 96 atoms, 1 face) to 3.0 min (at most 200 atoms, 6 faces) on 16 vCPUs (AMD EPYC), summing to 8.6 min.", "r²SCAN relaxation in a fixed cell, 5 runs (spin-polarised, cell with vacuum): from 1.9 min (56 atoms, 30 k-points, 5 steps) to 3.1 min (84 atoms, 16 k-points, 6 steps) on 16 vCPUs (AMD EPYC), summing to 13 min.", "r²SCAN single point, 8 runs (spin-polarised): from 2.0 min (28 atoms, 504 k-points) to 4.7 min (84 atoms, 36 k-points, cell with vacuum) on 16 vCPUs (AMD EPYC), summing to 26 min.", "Together these used 13 vCPU-hours.", "These runs were for 5 cuts of its faces together."]}}